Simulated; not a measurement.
{"film": "amorphous In–Zn oxide (In:Zn = 1:1)", "defect": "one F in place of an O", "series": "F atoms in place of O in amorphous In–Zn oxide (In:Zn = 1:1), from site to site", "method": "Plane-wave PAW DFT in our DFT code, at the one k-point (¼, ¼, ¼) and at the film's own fixed lattice. r²SCAN found the structures, with the middle of a smooth cutoff at 330 eV in the searches and then at 540 eV. HSE06, DD-PBE0 and HISS are single points at those structures, at 510 eV. DD-PBE0 has 1/ε∞ = 0.248 of exact exchange, by the film's calculated ε∞, and HISS is a double range-separated hybrid. An even number of electrons was relaxed without spin, and then tested for a lower magnetic state in r²SCAN, but not in the hybrids. \"HSE06, relaxed\" is no single point, but has each structure converged again in HSE06. At each charge DFT relaxed starting structures about the site. Where a first round of those gave a form of the wanted sort, with an even number of electrons, a learned potential proposed more. The lowest form of that sort was taken, which needn't be the lowest in the cell. Where hops were searched, it then settled, step by step, into any lower minimum that it reaches with its charge kept, either over less than 0.2 eV or, if that minimum is no hop away, by a way no higher than its lowest hop. The film wasn't annealed about it. At +1 it's the ion F⁻ at the chosen O's site, or within 2.5 Å of it. At −1, r²SCAN searched for a form that traps two further electrons on metals, of which one lies within 4.2 Å of that site or of the ion. Where there is none, or the level (+1/−1) lies over the conduction edge, it's a shallow donor as far as this search shows, and any such trap is at most metastable. Its starts had the ion at or beside its site, so that form and level are for an ion that has had no time to diffuse away. Parting into a neutral vacancy and a distant ion is often lower, and is estimated apart, where both were calculated. That adds the vacancy's formation energy to that of the added ion that is its cell's lowest in r²SCAN, with no interaction or barrier. Charge 0 wasn't searched, since all three traps of one electron that we tested gave it to the band in a larger cell. A formation energy has the Fermi level at the same method's conduction edge, counts F from ½F₂ and O from ½O₂ at rest, and has Kumagai and Oba's correction for a charge's images. A level (q/q′) is the Fermi level at which those charges' lowest forms tie. Unless they say otherwise, levels are counted from the same method's conduction edge in the perfect cell, with its atoms at rest, so a positive one is in the band. The valence edge is that cell's highest filled level, and a level under it means that the holes would rather be in the band. Two charges' forms may lie at different places, and what is calculated from both then includes the energy of that move. The edges are from a 2×2×2 mesh through Γ. Electrons that spread over more than a quarter of the atoms are the band's, and give no value. Atoms' charges and spins, lengths and harmonic wavenumbers are r²SCAN's, the last with all but the defect's own atoms held. A free energy adds the ideal gases, those atoms' modes and an O₂'s spin states, less the chosen O's three modes for each O of the film that those atoms include or replace, and no other change in the film's vibrations or edges. To see whether the glass itself had relaxed, each of r²SCAN's forms was undone and relaxed, which can miss a gain. A form one hop away wasn't, and may include one. It's the end of a hop that was recorded, and others may end lower. In, Ga and Zn count as bonded to O, F or N within 2.65, 2.35 and 2.5 Å, and to Cl within 0.35 more. Two anions are bonded within 2.1 Å, or 2.3 with Cl. A metal's count of O leaves out an added O₂. Its bond to O is broken or made if it passes that length by 0.15 Å on both sides. Coordinates are in Å from the middle of the defect's anions, or from the O that has most of a lone hole, as are a form's distances to the chosen site and to other forms. The film's change leaves out any atom that is added or taken out, with its bonds.", "film's_making": "The film is modelled by 7 cubic, periodic and stoichiometric cells of 162 atoms, with no surface and no hydrogen of their own. A learned potential cooled each from a melt, at 10 K/ps from 1,900 to 700 K, at no pressure. 5 more of this film's cells were dropped for beginning to crystallise. r²SCAN relaxed the cells to zero pressure, though a cube keeps a shear stress of about 1 GPa, and aged them: it put a vacancy (neutral, and +2) or a proton at each O, or a hydride beside each metal atom, relaxed, undid that and relaxed again, and kept any form that was over 0.04 eV lower with no O–O or metal–metal bond. A wider search can still find lower ones. A sputtered or ALD film isn't made so, and its structure may differ.", "known_errors": "At 30 sites of ten such defects in three compositions, r²SCAN's search was repeated with up to twice the starts and other random shakes. Of their 55 forms, 51 kept their energy within 0.05 eV. The other four differed by 0.3 to 0.5 eV (20 to 35% of r²SCAN's mean gap), two each way, so a search can miss a lower form. The two that fell were among the five traps beside F or Cl, so the level (+1/−1) may well be too high, there by 0.15 eV. In cells four times as large, relaxed again in r²SCAN at the lower cutoff and with no new search, 55 formation energies moved by 0.13 eV, and 39 levels by 0.12 (root mean squares; both about 9% of that gap). Those of charged added O, of two holes and of two trapped electrons moved by up to 0.5. At the same structures, 16 r²SCAN levels differed in VASP by 0.04 eV, and 47 formation energies by 0.08 (root mean squares; 3 and 6% of that gap). From each method's conduction edge, 27 two-electron levels of added O, and of N, F or Cl in an O's place, lay on average 0.60 eV higher in r²SCAN than in the RPA with G₀W₀'s edge, and 0.42 higher in HSE06 (20 and 14% of G₀W₀'s gap). DD-PBE0's and HISS's differed from the RPA's by 2 and 4% of it (root mean squares).", "lab_check": "No energy or level of this defect in an amorphous film was compared with a measurement, so those and their trends with composition are unchecked. In crystals, the enthalpies of making ZnF₂ and GaF₃ from their metals' oxides and F₂, with O₂ given off, were compared with measured ones, at 298 K and with r²SCAN's harmonic modes. HSE06's were 2.5% off (0.05 eV for each F; a root mean square), within our bar of 0.2 eV, r²SCAN's and DD-PBE0's 3%, and HISS's 6%. In crystalline In₂O₃ and ZnO, r²SCAN's search found no form that traps further electrons. That agrees with measured films of In₂O₃ and (Mg,Zn)O, in which F is a shallow donor, though most of their F gives no carrier. HSE06's gap of amorphous InGaZnO₄ is 21% under measured ones, and DD-PBE0's and HISS's are 8 to 9% over.", "cell": {"atoms": "In36 Zn36 O90", "side_Å": 12.68, "film's_density_g/cm³": 6.32}, "site": "cell 3, site 123 (InZn3), an O that was chosen at random, apart from its cell's others", "that_O_in_the_perfect_film": {"its_metals_(and_how_many_O_each_has)": "Zn at 1.97 Å (4 O), Zn at 1.98 Å (4 O), Zn at 2.02 Å (5 O), In at 2.21 Å (6 O)", "Bader_charge_e": -1.29, "electron's_potential_energy_over_the_mean_at_O_eV": 0.19, "atoms_within_3.5_Å_of_it_xyz": "O 0.00 0.00 0.00; Zn -0.04 -1.81 -0.78; Zn 1.47 1.26 -0.43; Zn 0.92 -0.66 1.68; In -1.22 1.47 1.11; O 0.77 2.48 1.05; O -0.66 0.22 2.79; Zn -2.82 -0.37 -0.83; O 2.62 -1.29 0.57; O -1.80 -1.80 -1.62; O 1.40 -1.88 -2.14; O -3.01 0.19 1.02; O 0.58 -2.53 1.95; O 1.07 2.36 -2.05; O -1.58 2.86 -0.49; In -0.92 2.12 -2.49; O 3.12 0.63 -1.33"}, "cell's_gap_eV": {"r²SCAN": 0.83, "HSE06": 1.87, "DD-PBE0": 2.53, "HISS": 2.76, "HSE06, relaxed": 1.94}, "calculated_static_permittivity_in_the_correction": 14.6, "charges": [{"charge": "+1", "starting_structures": "25", "it_is": "a fluoride ion", "its_anions": [{"atom": "F", "its_metals_(and_how_many_O_each_has)": "Zn at 2.16 Å (3 O), Zn at 2.17 Å (4 O), Zn at 2.29 Å (4 O), In at 2.36 Å (5 O)", "Bader_charge_e": -0.81}], "from_the_chosen_site_Å": 0.11, "film's_change": {"furthest_move": "O by 1.14 Å", "move_over_0.5_Å": "1 O and 1 Zn", "bonds_broken": "1 In–O and 1 Zn–O", "bonds_made": "2 Zn–O"}, "atoms_within_3.5_Å_xyz": "F 0.00 0.00 0.00; Zn 1.67 1.34 -0.30; Zn -0.10 -2.14 -0.29; Zn 1.10 -0.61 1.91; In -1.24 1.56 1.25; O 0.83 2.37 1.13; O -0.54 0.24 2.79; Zn -2.81 -0.45 -0.70; O 1.23 -1.89 -1.87; O 2.63 -1.25 0.70; O 0.47 -2.43 1.80; O -2.06 -2.21 -0.52; O -2.94 0.29 1.11; O 1.12 2.33 -1.93; O -1.51 2.83 -0.41; In -0.87 2.07 -2.40; O -2.35 0.62 -2.23; O 3.16 0.59 -1.26", "its_own_atoms'_wavenumbers_cm⁻¹": [292, 240, 192], "formation_energy_eV": {"r²SCAN": -1.71, "HSE06": -1.59, "DD-PBE0": -1.29, "HISS": -1.29, "HSE06, relaxed": -1.55}, "of_which_the_images'_correction_in_r²SCAN_eV": 0.12, "to_add_for_a_free_energy_eV": {"against": "1 bar of F₂ and 0.2 bar of O₂", "100 °C": -0.08}}, {"charge": "−1", "starting_structures": "32, of which 32 shared their charge with a band, or had no bond to hold it", "no_form": "r²SCAN found none here, and the hybrids weren't tried."}], "levels_from_the_conduction_edge_eV": "None was found: in r²SCAN no form kept further electrons at the defect, so there it's probably a shallow donor.", "formation_energy_of_this_site's_bare_vacancy,_before_any_settling_elsewhere,_by_charge_eV": {"+2": {"r²SCAN": 2.68, "HSE06": 2.8, "DD-PBE0": 3.4, "HISS": 3.85, "HSE06, relaxed": 2.85}, "0": {"r²SCAN": 3.88, "HSE06": 3.74, "DD-PBE0": 3.75, "HISS": 4.21, "HSE06, relaxed": 3.73}}, "energy_of_filling_it_from_½F₂,_with_electrons_at_the_conduction_edge_eV": {"from charge 0 to +1": {"r²SCAN": -5.59, "HSE06": -5.33, "DD-PBE0": -5.04, "HISS": -5.5, "HSE06, relaxed": -5.28}, "from charge +2 to +1": {"r²SCAN": -4.38, "HSE06": -4.39, "DD-PBE0": -4.7, "HISS": -5.15, "HSE06, relaxed": -4.39}}, "if_it_parts_into_that_vacancy_and_a_distant_ion": {"added_ions_compared_in_this_cell": 2, "formation_energy_of_the_lowest_at_−1_eV": {"r²SCAN": -2.88, "HSE06": -2.81, "DD-PBE0": -3.12, "HISS": -3.51, "HSE06, relaxed": -2.84}, "its_sum_with_the_neutral_vacancy's_eV": {"r²SCAN": 1.0, "HSE06": 0.93, "DD-PBE0": 0.63, "HISS": 0.7, "HSE06, relaxed": 0.89}, "level_(+1/−1)_with_that_sum,_from_the_conduction_edge_eV": {"r²SCAN": 1.35, "HSE06": 1.26, "DD-PBE0": 0.96, "HISS": 1.0, "HSE06, relaxed": 1.22}}, "note_on_the_runs": "A run of rough relaxations has up to four, with the time of all and the steps of the longest.", "run_times": ["rough r²SCAN relaxations of a search, in our DFT code, 17 runs (162 atoms): 79 to 1,431 s each on 4 vCPUs (AMD EPYC, Intel Xeon).", "relaxations with a learned potential, and not DFT (162 atoms): 7 s on one shared H100.", "r²SCAN relaxation and single point, in our DFT code, 3 runs (162 atoms): 226 to 272 s each on 8 vCPUs (AMD EPYC, AMD EPYC 9755).", "single points in HSE06, DD-PBE0, HISS, with the search for lower states, in our DFT code (162 atoms): 37 s on one H100.", "HSE06 relaxation and single point, in our DFT code (162 atoms): 20 s on one H100.", "r²SCAN force constants by finite differences, in our DFT code, 2 runs (162 atoms): 324 to 403 s each on 8 vCPUs (AMD EPYC, AMD EPYC 9755).", "the molecule F₂ in each method, with its modes, in our DFT code (2 atoms): 193 s on 8 vCPUs (Intel Xeon).", "the molecule O₂ in each method, in our DFT code (2 atoms): 44 s on one H200.", "rough r²SCAN relaxations of a search, in our DFT code (162 atoms): 57 s on 8 vCPUs (AMD EPYC).", "single points in HSE06, DD-PBE0, HISS, with the search for lower states, in our DFT code (162 atoms): 51 s on one H200.", "HSE06 relaxation and single point, in our DFT code (162 atoms): 19 s on one H200.", "single points in r²SCAN, HSE06, DD-PBE0, HISS, with the search for lower states, in our DFT code (162 atoms): 109 s on one H200.", "single points in HSE06, with the search for lower states, in our DFT code (162 atoms): 41 s on one H200."]}